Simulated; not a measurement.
{"formula": "RbLiV2O6", "space_group": "C2/c", "property": "effective masses", "method": {"name": "r²SCAN without spin–orbit coupling or phonons, as the bare bands' conductivity masses, averaged over each edge's carriers at 300 K", "program": "The DFT code and BoltzTraP2 26.3.1"}, "notes": ["A carrier's mass is the harmonic mean over directions.", "The distance to the next band is the least at one k-point, among the states within 0.1 eV of the edge.", "Coordinates of k are in the reciprocal axes of the conventional cell.", "The remaining notes are on the crystal's structure and ground state.", "In a chromate or an alkali metal's vanadate, the gap in r²SCAN can be too wide, as four were by 15 to 23% in our tests."], "caution": "Some of these results are doubtful; see the notes after them.", "values": {"electron_mass_mₑ": 4.3, "electron_masses_by_direction_mₑ": {"at 4° from c": 1.8, "along b": 9.8, "at 4° from the normal to the bc plane": 22}, "electron_density_of_states_mass_mₑ": 5.5, "effective_density_of_conduction_states_at_300_K_per_cm3": 3.2e+20, "conduction_bottom_at": "zone-boundary point k = (0, 1, 0)", "distance_to_the_next_conduction_band_eV": 0.01, "hole_mass_mₑ": 9.4, "hole_masses_by_direction_mₑ": {"at 18° from a": 7.2, "along b": 11, "at 18° from the normal to the ab plane": 11}, "hole_density_of_states_mass_mₑ": 11, "effective_density_of_valence_states_at_300_K_per_cm3": 9e+20, "valence_top_at": "near k = (0.58, 0, 0.33)", "distance_to_the_next_valence_band_eV": 0.0}, "structure": {"cell": {"a": 10.037, "b": 11.708, "c": 5.826, "beta": 109.46}, "sites": [["Rb", "4e", 0, 0.1116, 0.25], ["Li", "4e", 0, 0.7739, 0.25], ["V", "8f", 0.1832, 0.4207, 0.1572], ["O", "8f", 0.0893, 0.306, 0.0519], ["O", "8f", 0.1466, 0.1116, 0.756], ["O", "8f", 0.151, 0.4741, 0.424]], "relaxed_in": "r²SCAN", "starting_structure": "a calculated one from the Alexandria database"}, "ground_state": {"method": "r²SCAN", "program": "dft", "energy_above_hull_meV_per_atom": 34, "magnetic_order": "none"}, "notes_on_the_results": {"on_the_method": {"known_error": "We have no test on bands as narrow as its electrons' and holes', whose masses depend strongly on the functional, and whose real carriers often hop as small polarons."}}, "run_times": {"this_property": ["r²SCAN single point with band energies, 4 runs (20 atoms, 36 k-points): from 8 s (bands at 51 k-points) to 52 s (bands at 320 k-points) on 16 vCPUs, summing to 81 s.", "r²SCAN single point with band energies (20 atoms, 36 k-points, bands at 1 k-point): 12 s on 4 vCPUs (Intel Xeon).", "BoltzTraP2, band interpolation and Boltzmann transport (20 atoms, 7 bands, 311 irreducible k-points): 6 s on 4 vCPUs (AMD EPYC).", "Together these used 23 vCPU-minutes."]}}